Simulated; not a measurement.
{"formula": "La4Cu6MgS10", "space_group": "P-1", "property": "spin–orbit splittings at the band edges", "method": {"name": "r²SCAN with spin–orbit coupling", "program": "dft", "known_error": "In our tests on 11 semiconductors with no atom heavier than tellurium, r²SCAN's split-off energies were typically 5% under the measured ones (in Carrier and Wei, arXiv:cond-mat/0403409), while its gaps are usually too narrow, and its spin splittings have had only one test against measurement (Sakano et al., arXiv:1205.3005)."}, "notes": ["The bands, and so the gap, were made self-consistent with spin–orbit coupling, with no atom moved.", "The crystal has an inversion, which with time reversal keeps every level twofold, so no band's spins are split.", "Coordinates of k are in the reciprocal axes of the conventional cell.", "The remaining notes are on the crystal's structure and ground state.", "r²SCAN puts Cu's and Ag's filled d levels too high, so such a compound's gap is typically 0.6 to 1.1 eV too narrow, and can close."], "structure": {"cell": {"a": 6.612, "b": 7.306, "c": 8.825, "alpha": 83.71, "beta": 74.27, "gamma": 90}, "sites": [["La", "2i", 0.2231, 0.4269, 0.672], ["La", "2i", 0.4409, 0.0902, 0.2529], ["Cu", "2i", 0.0577, 0.8399, 0.5503], ["Cu", "2i", 0.1666, 0.4044, 0.0735], ["Cu", "2i", 0.2795, 0.7014, 0.1556], ["Mg", "1a", 0, 0, 0], ["S", "2i", 0.0311, 0.9123, 0.2838], ["S", "2i", 0.18, 0.4067, 0.3317], ["S", "2i", 0.182, 0.6921, 0.919], ["S", "2i", 0.3697, 0.2049, 0.9259], ["S", "2i", 0.4104, 0.7707, 0.4996]], "relaxed_in": "r²SCAN", "starting_structure": "a guess, made by putting other elements into another crystal's structure, and relaxing or resizing it with learned potentials"}, "values": {"r²SCAN_gap_without_the_coupling_eV": 1.84, "r²SCAN_gap_with_the_coupling_eV": 1.84, "valence_top_at": "Γ", "conduction_bottom_at": "near k = (0.17, 0, −0.33)", "valence_spin_splitting_meV": 0, "valence_spin_splitting_coefficient_α_eV_Å": 0, "conduction_spin_splitting_meV": 0, "conduction_spin_splitting_coefficient_α_eV_Å": 0}, "ground_state": {"method": "r²SCAN", "program": "dft", "energy_above_hull_meV_per_atom": 5, "magnetic_order": "none"}, "notes_on_the_results": {"notes": ["Without the coupling, neither edge is a threefold level that lies clear of the other bands, so no split-off energy is given."]}, "run_times": {"this_property": ["r²SCAN+SOC single point with band energies (21 atoms, 30 k-points, with a search for the band edges over many further k-points): 41 s on 16 vCPUs (AMD EPYC)."]}}